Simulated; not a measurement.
{"material": "amorphous SiO₂/largely crystalline HfO₂ with an oxide layer of 50% Mo and 50% Zr", "family": "dipole layers between amorphous silica and largely crystalline hafnia", "design": {"dopant": "Zr", "codopant": "Mo", "share": 50}, "added_cations_1e14_per_cm2": {"Mo": 3.63, "Zr": 3.63}, "method": "Learned potentials made this structure. NEP89 quenched the two films, and PET-MAD relaxed them, and then, with every mass set to 25 u, melted the middle of the stack at 5000 K, held it at 3200 K for 4.5 ps, cooled it to 1400 K in 9 ps and then to 100 K, and relaxed it. r²SCAN at 500 eV (PAW, Γ point, dipole correction) then relaxed it for up to 12 steps, towards 0.12 eV/Å. Atoms tagged 0 stayed where the potentials put them, and those tagged 2 moved as one body. The undoped stacks' and crystalline oxides' values were calculated beforehand in the DFT code, with the same PAW files. A threshold shift is the vacuum step of a blank, which is the same stack with a layer of HfO₂, less this stack's.", "check_against_measurements": "This method missed its check: for six elements, differences between mean shifts were 0.32 V off, where 0.25 was allowed and predicting no change gives 0.44. That supports a large change's direction, and not its size. The other quantities are unchecked. No measured shift was compared for Mo. No measured shift was compared for Zr.", "limits": "There is no silicon channel, gate metal or fixed charge, and the layer was put at the interface by hand. The potentials have no explicit long-range electrostatics. PET-MAD's energies favour large dipoles more than r²SCAN's do, so it probably exaggerates differences between layers. The slab's free faces can set its gap. The melt's height is fixed by an assumed volume for each oxide, which the added thickness mostly repeats.", "note": "This is one small glass. Its step scatters from glass to glass by 0.6 to 1.2 V, depending on the layer, so only the mean of many is a prediction. A state's shares are as the DFT code divides it among the atoms, and another division would give other shares.", "zero_of_the_shifts": "The blank only adds HfO₂ to HfO₂, which should shift nothing, yet its vacuum step lies 0.26 ± 0.05 V from that of the stack with no layer, for an unknown cause. So the zero of these shifts is unsure by about that much, and those from the blank were mostly more negative than the measured ones. This layer's mean shift is negative from the blank and positive from the stack with no layer, so the calculation doesn't show which way it moves a threshold.", "threshold_shift_of_all_cells_V": {"mean": -0.153, "standard_error": 0.071, "cells": 123, "mean_from_the_stack_with_no_layer": 0.115}, "r2SCAN": {"vacuum_step_hafnia_less_silica_eV": -0.732, "slab_gap_eV": 2.097, "highest_filled_state_shares": {"O": 0.95, "Si": 0.0, "Hf": 0.04, "Mo": 0.0, "Zr": 0.0}, "lowest_empty_state_shares": {"O": 0.4, "Si": 0.01, "Hf": 0.02, "Mo": 0.56, "Zr": 0.0}, "threshold_shift_V": -0.69, "largest_force_left_eV_per_angstrom": 0.095, "dopants": {"Mo": {"effective_coordination_number": 4.45, "oxygen_bond_angstrom": 1.817, "share_of_its_oxygens_on_Si": 0.33, "share_of_its_oxygens_on_Hf": 0.39}, "Zr": {"effective_coordination_number": 4.51, "oxygen_bond_angstrom": 2.023, "share_of_its_oxygens_on_Si": 0.31, "share_of_its_oxygens_on_Hf": 0.62}}, "Si_O_Si_bridges": 42, "oxygens_on_one_Si": 12, "O_O_bonds": 0}, "structure_from_the_learned_potentials": {"cell_angstrom": [10.5, 10.5, 30.0], "elements": "O O Si O O O O O O Si Si O Si Si Si O O O Si O O O Si O O O Si Si O O Si O O O Si O Si O O Si O O O O O Si O Si O Si Si O O Si Si Si O O O O O Si O O O O Si Si O O O O Hf Hf O Hf O O Hf O Hf O O Hf Hf O Hf O Hf O O O O O O Hf O O O O O Hf O Hf O O Hf Hf O O Hf O O O O O O O O O Hf O O O O Hf O O Hf Hf Hf O O Hf O Hf Hf O O O O O Hf O O O Mo O O O Mo O O Zr O O O O O Zr O O O O O O O Mo O Mo Zr Zr", "tags": "1000010001111101010001000001111010010001110111011001110010010001001010101112121211112221212222111111221111212121222121221211221211112222222211221111111111111111111111111111", "positions_angstrom": [[5.19, 4.353, 10.204], [2.27, 1.735, 8.434], [4.449, 5.534, 6.236], [8.019, 7.15, 5.244], [8.524, 3.012, 6.468], [1.354, 7.266, 10.987], [5.318, 6.712, 5.496], [0.569, 9.319, 8.684], [6.514, 10.289, 7.734], [2.853, 0.745, 9.578], [5.745, 7.884, 11.143], [5.743, 8.63, 9.708], [7.804, 4.162, 12.613], [0.943, 9.044, 15.029], [6.81, 8.898, 8.552], [0.07, 5.064, 10.555], [5.598, 1.404, 5.871], [8.324, 9.05, 9.174], [6.651, 0.181, 6.136], [6.735, 7.722, 7.442], [9.37, 0.597, 7.888], [5.235, 5.503, 14.82], [8.494, 4.187, 7.581], [1.124, 5.967, 8.36], [9.398, 8.479, 6.935], [2.342, 7.92, 7.213], [1.857, 1.486, 6.846], [9.693, 3.741, 10.239], [4.205, 1.14, 10.415], [1.546, 6.256, 13.445], [0.888, 7.479, 12.559], [7.057, 4.287, 8.281], [3.939, 4.572, 12.59], [2.818, 5.676, 6.142], [5.484, 4.293, 8.626], [8.726, 3.181, 13.523], [4.62, 2.615, 6.369], [8.17, 0.663, 5.699], [8.886, 5.684, 7.165], [8.195, 7.244, 12.807], [8.598, 5.088, 18.375], [7.255, 7.477, 11.481], [1.88, 10.378, 6.614], [6.695, 0.287, 18.764], [1.725, 0.469, 10.704], [1.325, 5.921, 10.009], [4.791, 5.529, 7.832], [1.378, 6.064, 15.066], [8.079, 5.664, 13.12], [1.972, 9.331, 7.848], [1.638, 6.504, 6.893], [10.452, 2.41, 10.734], [9.836, 1.675, 15.439], [4.118, 5.182, 11.112], [9.27, 1.555, 6.564], [6.573, 7.714, 5.822], [4.693, 6.693, 11.224], [0.367, 1.914, 6.287], [4.869, 4.063, 5.637], [1.37, 8.802, 13.425], [4.868, 2.918, 7.97], [9.285, 6.987, 6.282], [3.149, 9.836, 8.84], [9.767, 7.518, 12.529], [9.59, 3.572, 8.609], [6.321, 9.27, 5.349], [4.97, 4.256, 13.84], [9.541, 9.507, 8.191], [2.054, 0.965, 13.286], [3.066, 2.214, 6.049], [2.725, 5.162, 10.3], [0.346, 6.641, 5.891], [8.368, 1.107, 19.893], [8.381, 5.093, 20.481], [0.151, 8.392, 20.996], [3.126, 0.833, 23.219], [7.697, 8.718, 16.949], [8.375, 9.924, 22.74], [5.248, 10.244, 20.388], [6.624, 7.519, 24.753], [3.175, 1.505, 14.92], [6.911, 0.707, 15.714], [1.357, 0.714, 18.879], [8.612, 8.565, 21.01], [10.125, 6.08, 23.23], [3.121, 4.706, 24.704], [8.379, 3.416, 24.326], [8.826, 9.666, 19.459], [4.877, 8.667, 24.324], [6.685, 3.059, 17.698], [1.377, 7.196, 22.938], [4.874, 1.951, 22.933], [4.876, 7.198, 22.935], [3.123, 9.956, 24.687], [6.721, 0.914, 21.14], [6.865, 8.134, 18.615], [6.796, 0.845, 11.653], [7.585, 8.215, 13.924], [6.438, 5.499, 20.938], [4.905, 8.806, 18.848], [10.124, 7.518, 24.753], [3.126, 6.079, 23.23], [3.062, 0.54, 21.042], [1.208, 10.077, 20.578], [4.228, 0.67, 18.744], [10.078, 0.755, 21.082], [6.625, 6.083, 23.227], [0.683, 1.645, 17.175], [10.129, 2.266, 24.747], [8.62, 3.793, 15.993], [8.376, 8.67, 24.325], [2.162, 8.668, 19.398], [8.38, 4.675, 22.747], [1.38, 1.95, 22.928], [1.371, 9.922, 22.74], [1.046, 6.181, 18.572], [6.628, 9.962, 24.696], [6.182, 6.543, 17.729], [4.881, 9.923, 22.741], [10.13, 4.708, 24.704], [1.337, 6.82, 20.34], [3.126, 2.263, 24.753], [6.288, 3.77, 12.981], [9.943, 9.573, 15.11], [4.871, 4.672, 22.748], [4.875, 3.415, 24.328], [2.607, 2.532, 17.627], [6.626, 4.709, 24.698], [1.944, 4.556, 17.93], [4.559, 4.896, 20.347], [2.991, 2.122, 19.596], [0.662, 3.015, 13.072], [8.374, 7.199, 22.936], [10.127, 0.831, 23.22], [6.625, 2.269, 24.749], [1.376, 8.666, 24.324], [6.625, 0.833, 23.221], [3.128, 7.516, 24.756], [10.125, 9.96, 24.695], [8.377, 1.95, 22.933], [9.119, 1.606, 17.974], [3.819, 7.98, 16.55], [1.378, 3.415, 24.326], [1.376, 4.671, 22.745], [4.19, 0.439, 16.274], [0.184, 4.92, 15.121], [10.22, 3.19, 14.609], [5.121, 9.072, 12.1], [4.688, 2.97, 20.185], [8.218, 7.062, 19.781], [8.475, 3.477, 17.689], [8.437, 3.156, 19.939], [1.52, 2.541, 15.433], [5.844, 1.227, 17.248], [4.335, 3.081, 14.764], [8.281, 3.93, 11.062], [2.224, 3.94, 19.85], [0.992, 7.527, 15.661], [3.14, 6.199, 21.073], [3.293, 9.442, 17.721], [6.566, 8.749, 20.731], [10.149, 5.852, 21.128], [9.964, 0.345, 12.49], [0.16, 3.505, 17.665], [1.783, 10.13, 15.976], [3.958, 5.208, 18.354], [4.654, 0.942, 13.37], [0.76, 1.307, 12.056], [2.532, 5.44, 16.029], [5.193, 0.393, 11.833], [4.619, 6.183, 16.627], [8.012, 9.592, 15.311]]}, "structure_after_r2SCAN": {"cell_angstrom": [10.5, 10.5, 30.0], "elements": "O O Si O O O O O O Si Si O Si Si Si O O O Si O O O Si O O O Si Si O O Si O O O Si O Si O O Si O O O O O Si O Si O Si Si O O Si Si Si O O O O O Si O O O O Si Si O O O O Hf Hf O Hf O O Hf O Hf O O Hf Hf O Hf O Hf O O O O O O Hf O O O O O Hf O Hf O O Hf Hf O O Hf O O O O O O O O O Hf O O O O Hf O O Hf Hf Hf O O Hf O Hf Hf O O O O O Hf O O O Mo O O O Mo O O Zr O O O O O Zr O O O O O O O Mo O Mo Zr Zr", "tags": "1000010001111101010001000001111010010001110111011001110010010001001010101112121211112221212222111111221111212121222121221211221211112222222211221111111111111111111111111111", "positions_angstrom": [[5.194, 4.372, 10.197], [2.27, 1.735, 8.434], [4.449, 5.534, 6.236], [8.019, 7.15, 5.244], [8.524, 3.012, 6.468], [1.367, 7.276, 10.89], [5.318, 6.712, 5.496], [0.569, 9.319, 8.684], [6.514, 10.289, 7.734], [2.871, 0.746, 9.575], [5.728, 7.859, 11.126], [5.733, 8.639, 9.701], [7.838, 4.082, 12.546], [0.956, 9.003, 14.915], [6.81, 8.898, 8.552], [0.072, 5.05, 10.552], [5.598, 1.404, 5.871], [8.322, 9.049, 9.172], [6.651, 0.181, 6.136], [6.735, 7.722, 7.442], [9.37, 0.597, 7.888], [5.324, 5.544, 14.654], [8.494, 4.187, 7.581], [1.124, 5.967, 8.36], [9.398, 8.479, 6.935], [2.342, 7.92, 7.213], [1.857, 1.486, 6.846], [9.72, 3.709, 10.227], [4.253, 1.136, 10.365], [1.531, 6.233, 13.307], [0.881, 7.475, 12.451], [7.057, 4.287, 8.281], [3.941, 4.526, 12.554], [2.818, 5.676, 6.142], [5.484, 4.293, 8.626], [8.732, 3.05, 13.406], [4.62, 2.615, 6.369], [8.17, 0.663, 5.699], [8.886, 5.684, 7.165], [8.205, 7.152, 12.678], [8.646, 4.974, 18.179], [7.223, 7.332, 11.37], [1.88, 10.378, 6.614], [6.742, 0.079, 18.538], [1.775, 0.473, 10.715], [1.324, 5.895, 9.993], [4.791, 5.529, 7.832], [1.383, 6.023, 14.923], [8.162, 5.581, 13.042], [1.972, 9.331, 7.848], [1.638, 6.504, 6.893], [10.507, 2.38, 10.657], [9.852, 1.579, 15.269], [4.101, 5.18, 11.094], [9.27, 1.555, 6.564], [6.573, 7.714, 5.822], [4.621, 6.713, 11.206], [0.367, 1.914, 6.287], [4.869, 4.063, 5.637], [1.38, 8.787, 13.316], [4.868, 2.918, 7.97], [9.285, 6.987, 6.282], [3.149, 9.836, 8.84], [9.761, 7.505, 12.391], [9.59, 3.572, 8.609], [6.321, 9.27, 5.349], [5.022, 4.246, 13.766], [9.541, 9.507, 8.191], [2.087, 0.998, 13.291], [3.066, 2.214, 6.049], [2.712, 5.117, 10.281], [0.346, 6.641, 5.891], [8.404, 0.965, 19.687], [8.422, 4.964, 20.26], [0.191, 8.26, 20.781], [3.166, 0.706, 22.985], [7.709, 8.607, 16.715], [8.416, 9.797, 22.506], [5.277, 10.088, 20.218], [6.664, 7.392, 24.52], [3.221, 1.568, 14.894], [6.946, 0.65, 15.517], [1.426, 0.54, 18.648], [8.661, 8.404, 20.811], [10.165, 5.953, 22.996], [3.162, 4.579, 24.47], [8.419, 3.288, 24.093], [8.848, 9.516, 19.26], [4.917, 8.54, 24.09], [6.799, 2.874, 17.556], [1.417, 7.069, 22.704], [4.914, 1.824, 22.7], [4.916, 7.071, 22.702], [3.163, 9.829, 24.453], [6.738, 0.811, 20.901], [6.91, 8.076, 18.423], [6.837, 0.853, 11.576], [7.567, 8.14, 13.758], [6.48, 5.357, 20.701], [4.914, 8.677, 18.685], [10.164, 7.391, 24.519], [3.166, 5.952, 22.996], [3.099, 0.416, 20.819], [1.242, 9.937, 20.369], [4.289, 0.538, 18.541], [10.121, 0.621, 20.842], [6.665, 5.956, 22.993], [0.676, 1.442, 16.967], [10.169, 2.139, 24.513], [8.637, 3.736, 15.819], [8.416, 8.543, 24.091], [2.193, 8.516, 19.21], [8.421, 4.548, 22.513], [1.42, 1.823, 22.694], [1.411, 9.795, 22.506], [1.1, 6.027, 18.338], [6.668, 9.835, 24.462], [6.192, 6.469, 17.572], [4.921, 9.796, 22.507], [10.17, 4.581, 24.471], [1.379, 6.686, 20.104], [3.166, 2.136, 24.52], [6.309, 3.73, 12.897], [9.954, 9.509, 14.997], [4.911, 4.545, 22.514], [4.915, 3.288, 24.095], [2.671, 2.342, 17.331], [6.666, 4.582, 24.464], [1.975, 4.406, 17.679], [4.62, 4.774, 20.113], [3.04, 1.972, 19.348], [0.67, 3.055, 12.968], [8.414, 7.072, 22.702], [10.168, 0.704, 22.986], [6.666, 2.142, 24.516], [1.416, 8.539, 24.091], [6.666, 0.706, 22.988], [3.168, 7.389, 24.522], [10.165, 9.833, 24.461], [8.417, 1.823, 22.7], [9.189, 1.434, 17.794], [3.819, 7.922, 16.357], [1.418, 3.288, 24.092], [1.416, 4.544, 22.511], [4.234, 0.328, 16.068], [0.169, 4.914, 15.021], [10.214, 3.156, 14.534], [5.191, 9.073, 12.104], [4.718, 2.854, 19.925], [8.227, 6.936, 19.561], [8.572, 3.353, 17.52], [8.544, 3.024, 19.72], [1.49, 2.568, 15.286], [5.886, 1.098, 17.073], [4.426, 3.112, 14.769], [8.286, 3.876, 10.989], [2.211, 3.754, 19.57], [1.027, 7.487, 15.535], [3.174, 6.046, 20.83], [3.31, 9.352, 17.562], [6.611, 8.628, 20.55], [10.181, 5.739, 20.888], [10.004, 0.358, 12.468], [0.179, 3.347, 17.468], [1.749, 10.099, 15.888], [3.986, 5.047, 18.116], [4.689, 1.031, 13.277], [0.793, 1.336, 12.048], [2.572, 5.372, 15.814], [5.239, 0.393, 11.781], [4.643, 6.136, 16.459], [8.018, 9.528, 15.113]]}, "run_times": ["melt and quench of 2 cells with the learned potential PET-MAD, 64 runs (172 atoms): 2,144 to 6,633 s each on 4 vCPUs (AMD EPYC, Intel Xeon).", "r²SCAN relaxation, 127 runs (172 atoms): 118 to 975 s each on 16 vCPUs (AMD EPYC, Intel Xeon).", "HSE06 single point, 4 runs (172 atoms): 532 to 841 s each on 16 vCPUs (AMD EPYC)."]}